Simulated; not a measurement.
{"series": "Responses to fields and strains: Fluorite oxides with 2 Ce on cation sites, in a cell of 32 formula units, stress-free", "what_changes": "the host", "about": "These values are gathered from the members' own records, and the series may have further members that aren't given here. A pair of members is compared in the methods that have both. The methods disagree on it if two put it in opposite orders, each by more than any stated margin, and it's otherwise too close to tell if one is within that margin. Signs are counted likewise. A percentage is null where the mean size is within the margin. Agreement between methods doesn't show that they're right.", "quantities": [{"quantity": "the polar phase's mean static permittivity", "methods_and_checks": ["DFT, for one domain at 0 K, from structures that the learned potential PET-MAD proposed. Each functional has its own relaxations. Against measurements, the static permittivity of stress-free cells in r²SCAN+rVV10 had errors of −31 to +145% (8 values) in HfO2 and its alloys and −11 to +27% (6 values) in ZrO2 and its alloys."], "members": [{"member": "Hf0.5Zr0.5O2", "r²SCAN+rVV10": 24.1, "r²SCAN": 24.9, "PBEsol": 25.5, "LDA": 24.0, "HSE06": 23.9}, {"member": "HfO2", "r²SCAN+rVV10": 22.1, "r²SCAN": 22.9, "PBEsol": 23.6, "LDA": 22.4, "HSE06": 22.0}, {"member": "ZrO2", "r²SCAN+rVV10": 26.3, "r²SCAN": 27.2, "PBEsol": 27.8, "LDA": 26.0, "HSE06": 26.1}, {"member": "Hf0.25Zr0.75O2", "r²SCAN+rVV10": 25.2, "r²SCAN": 26.1, "PBEsol": 26.7, "LDA": 25.0, "HSE06": 25.0}], "agreement": {"margin": 0.3, "all methods": {"on_each_member's_sign": {"agree": 4, "disagree": 0}, "on_each_pair's_order": {"agree": 6, "disagree": 0}}, "r²SCAN against r²SCAN+rVV10": {"on_each_member's_sign": {"agree": 4, "disagree": 0}, "on_each_pair's_order": {"agree": 6, "disagree": 0}, "mean_difference": 0.85, "mean_absolute_difference_as_percent_of_the_mean_size": 3.5, "mean_absolute_difference_in_changes_between_members_as_percent_of_their_mean_size": 2.9}, "PBEsol against r²SCAN+rVV10": {"on_each_member's_sign": {"agree": 4, "disagree": 0}, "on_each_pair's_order": {"agree": 6, "disagree": 0}, "mean_difference": 1.47, "mean_absolute_difference_as_percent_of_the_mean_size": 6.0, "mean_absolute_difference_in_changes_between_members_as_percent_of_their_mean_size": 2.2}, "LDA against r²SCAN+rVV10": {"on_each_member's_sign": {"agree": 4, "disagree": 0}, "on_each_pair's_order": {"agree": 6, "disagree": 0}, "mean_difference": -0.075, "mean_absolute_difference_as_percent_of_the_mean_size": 0.9, "mean_absolute_difference_in_changes_between_members_as_percent_of_their_mean_size": 13.9}, "HSE06 against r²SCAN+rVV10": {"on_each_member's_sign": {"agree": 4, "disagree": 0}, "on_each_pair's_order": {"agree": 6, "disagree": 0}, "mean_difference": -0.175, "mean_absolute_difference_as_percent_of_the_mean_size": 0.7, "mean_absolute_difference_in_changes_between_members_as_percent_of_their_mean_size": 2.2}}}, {"quantity": "the polar phase's e33, in C/m²", "methods_and_checks": ["DFT, for one domain at 0 K, from structures that the learned potential PET-MAD proposed. Each functional has its own relaxations. Signs are for an axis along the polarisation, as counted from the fluorite structure. This quantity wasn't checked against measurements in HfO2 or ZrO2."], "members": [{"member": "Hf0.5Zr0.5O2", "r²SCAN+rVV10": -1.61, "r²SCAN": -1.44, "PBEsol": -1.52, "LDA": -1.71, "HSE06": -1.4}, {"member": "HfO2", "r²SCAN+rVV10": -1.49, "r²SCAN": -1.35, "PBEsol": -1.42, "LDA": -1.56, "HSE06": -1.36}, {"member": "ZrO2", "r²SCAN+rVV10": -1.78, "r²SCAN": -1.57, "PBEsol": -1.66, "LDA": -1.9, "HSE06": -1.48}, {"member": "Hf0.25Zr0.75O2", "r²SCAN+rVV10": -1.71, "r²SCAN": -1.52, "PBEsol": -1.59, "LDA": -1.82, "HSE06": -1.45}], "agreement": {"margin": 0.015, "all methods": {"on_each_member's_sign": {"agree": 4, "disagree": 0}, "on_each_pair's_order": {"agree": 6, "disagree": 0}}, "r²SCAN against r²SCAN+rVV10": {"on_each_member's_sign": {"agree": 4, "disagree": 0}, "on_each_pair's_order": {"agree": 6, "disagree": 0}, "mean_difference": 0.177, "mean_absolute_difference_as_percent_of_the_mean_size": 10.8, "mean_absolute_difference_in_changes_between_members_as_percent_of_their_mean_size": 23.7}, "PBEsol against r²SCAN+rVV10": {"on_each_member's_sign": {"agree": 4, "disagree": 0}, "on_each_pair's_order": {"agree": 6, "disagree": 0}, "mean_difference": 0.1, "mean_absolute_difference_as_percent_of_the_mean_size": 6.1, "mean_absolute_difference_in_changes_between_members_as_percent_of_their_mean_size": 18.6}, "LDA against r²SCAN+rVV10": {"on_each_member's_sign": {"agree": 4, "disagree": 0}, "on_each_pair's_order": {"agree": 6, "disagree": 0}, "mean_difference": -0.1, "mean_absolute_difference_as_percent_of_the_mean_size": 6.1, "mean_absolute_difference_in_changes_between_members_as_percent_of_their_mean_size": 16.5}, "HSE06 against r²SCAN+rVV10": {"on_each_member's_sign": {"agree": 4, "disagree": 0}, "on_each_pair's_order": {"agree": 6, "disagree": 0}, "mean_difference": 0.225, "mean_absolute_difference_as_percent_of_the_mean_size": 13.7, "mean_absolute_difference_in_changes_between_members_as_percent_of_their_mean_size": 57.7}}}, {"quantity": "the polar phase's d33 with its plane clamped, in pm/V", "methods_and_checks": ["DFT, for one domain at 0 K, from structures that the learned potential PET-MAD proposed. Each functional has its own relaxations. Signs are for an axis along the polarisation, as counted from the fluorite structure. This quantity wasn't checked against measurements in HfO2 or ZrO2."], "members": [{"member": "Hf0.5Zr0.5O2", "r²SCAN+rVV10": -4.28, "r²SCAN": -3.78, "PBEsol": -4.15, "LDA": -4.54, "HSE06": -3.54}, {"member": "HfO2", "r²SCAN+rVV10": -3.79, "r²SCAN": -3.41, "PBEsol": -3.74, "LDA": -4.0, "HSE06": -3.36}, {"member": "ZrO2", "r²SCAN+rVV10": -4.87, "r²SCAN": -4.22, "PBEsol": -4.66, "LDA": -5.19, "HSE06": -3.79}, {"member": "Hf0.25Zr0.75O2", "r²SCAN+rVV10": -4.62, "r²SCAN": -4.05, "PBEsol": -4.44, "LDA": -4.92, "HSE06": -3.69}], "agreement": {"margin": 0.05, "all methods": {"on_each_member's_sign": {"agree": 4, "disagree": 0}, "on_each_pair's_order": {"agree": 6, "disagree": 0}}, "r²SCAN against r²SCAN+rVV10": {"on_each_member's_sign": {"agree": 4, "disagree": 0}, "on_each_pair's_order": {"agree": 6, "disagree": 0}, "mean_difference": 0.525, "mean_absolute_difference_as_percent_of_the_mean_size": 12.0, "mean_absolute_difference_in_changes_between_members_as_percent_of_their_mean_size": 24.6}, "PBEsol against r²SCAN+rVV10": {"on_each_member's_sign": {"agree": 4, "disagree": 0}, "on_each_pair's_order": {"agree": 6, "disagree": 0}, "mean_difference": 0.142, "mean_absolute_difference_as_percent_of_the_mean_size": 3.2, "mean_absolute_difference_in_changes_between_members_as_percent_of_their_mean_size": 14.8}, "LDA against r²SCAN+rVV10": {"on_each_member's_sign": {"agree": 4, "disagree": 0}, "on_each_pair's_order": {"agree": 6, "disagree": 0}, "mean_difference": -0.272, "mean_absolute_difference_as_percent_of_the_mean_size": 6.2, "mean_absolute_difference_in_changes_between_members_as_percent_of_their_mean_size": 10.3}, "HSE06 against r²SCAN+rVV10": {"on_each_member's_sign": {"agree": 4, "disagree": 0}, "on_each_pair's_order": {"agree": 6, "disagree": 0}, "mean_difference": 0.795, "mean_absolute_difference_as_percent_of_the_mean_size": 18.1, "mean_absolute_difference_in_changes_between_members_as_percent_of_their_mean_size": 59.8}}}, {"quantity": "the tetragonal phase's mean static permittivity", "methods_and_checks": ["DFT, for one domain at 0 K, from structures that the learned potential PET-MAD proposed. Each functional has its own relaxations. Against measurements, the static permittivity of stress-free cells in r²SCAN+rVV10 had errors of −31 to +145% (8 values) in HfO2 and its alloys and −11 to +27% (6 values) in ZrO2 and its alloys."], "members": [{"member": "Hf0.5Zr0.5O2", "r²SCAN+rVV10": 58.6, "r²SCAN": 77.8, "PBEsol": 60.6, "LDA": 43.9, "HSE06": 63.7}, {"member": "HfO2", "r²SCAN+rVV10": 73.6, "r²SCAN": 118.7, "PBEsol": 76.2, "LDA": 50.7, "HSE06": 79.0}, {"member": "ZrO2", "r²SCAN+rVV10": 47.3, "r²SCAN": 55.5, "PBEsol": 49.5, "LDA": 38.8, "HSE06": 51.6}, {"member": "Hf0.25Zr0.75O2", "r²SCAN+rVV10": 52.4, "r²SCAN": 65.1, "PBEsol": 54.4, "LDA": 41.1, "HSE06": 57.1}], "agreement": {"margin": 0.5, "all methods": {"on_each_member's_sign": {"agree": 4, "disagree": 0}, "on_each_pair's_order": {"agree": 6, "disagree": 0}}, "r²SCAN against r²SCAN+rVV10": {"on_each_member's_sign": {"agree": 4, "disagree": 0}, "on_each_pair's_order": {"agree": 6, "disagree": 0}, "mean_difference": 21.3, "mean_absolute_difference_as_percent_of_the_mean_size": 36.7, "mean_absolute_difference_in_changes_between_members_as_percent_of_their_mean_size": 137.7}, "PBEsol against r²SCAN+rVV10": {"on_each_member's_sign": {"agree": 4, "disagree": 0}, "on_each_pair's_order": {"agree": 6, "disagree": 0}, "mean_difference": 2.2, "mean_absolute_difference_as_percent_of_the_mean_size": 3.8, "mean_absolute_difference_in_changes_between_members_as_percent_of_their_mean_size": 2.4}, "LDA against r²SCAN+rVV10": {"on_each_member's_sign": {"agree": 4, "disagree": 0}, "on_each_pair's_order": {"agree": 6, "disagree": 0}, "mean_difference": -14.3, "mean_absolute_difference_as_percent_of_the_mean_size": 24.8, "mean_absolute_difference_in_changes_between_members_as_percent_of_their_mean_size": 54.8}, "HSE06 against r²SCAN+rVV10": {"on_each_member's_sign": {"agree": 4, "disagree": 0}, "on_each_pair's_order": {"agree": 6, "disagree": 0}, "mean_difference": 4.88, "mean_absolute_difference_as_percent_of_the_mean_size": 8.4, "mean_absolute_difference_in_changes_between_members_as_percent_of_their_mean_size": 4.3}}}, {"quantity": "the monoclinic phase's mean static permittivity", "methods_and_checks": ["DFT, for one domain at 0 K, from structures that the learned potential PET-MAD proposed. Each functional has its own relaxations. Against measurements, the static permittivity of stress-free cells in r²SCAN+rVV10 had errors of −31 to +145% (8 values) in HfO2 and its alloys and −11 to +27% (6 values) in ZrO2 and its alloys."], "members": [{"member": "Hf0.5Zr0.5O2", "r²SCAN+rVV10": 19.4, "r²SCAN": 19.8, "PBEsol": 20.3, "LDA": 19.3, "HSE06": 18.9}, {"member": "HfO2", "r²SCAN+rVV10": 18.2, "r²SCAN": 18.6, "PBEsol": 19.2, "LDA": 18.3, "HSE06": 17.8}, {"member": "ZrO2", "r²SCAN+rVV10": 20.7, "r²SCAN": 20.9, "PBEsol": 21.5, "LDA": 20.3, "HSE06": 20.0}, {"member": "Hf0.25Zr0.75O2", "r²SCAN+rVV10": 20.1, "r²SCAN": 20.4, "PBEsol": 20.9, "LDA": 19.8, "HSE06": 19.5}], "agreement": {"margin": 0.2, "all methods": {"on_each_member's_sign": {"agree": 4, "disagree": 0}, "on_each_pair's_order": {"agree": 6, "disagree": 0}}, "r²SCAN against r²SCAN+rVV10": {"on_each_member's_sign": {"agree": 4, "disagree": 0}, "on_each_pair's_order": {"agree": 6, "disagree": 0}, "mean_difference": 0.325, "mean_absolute_difference_as_percent_of_the_mean_size": 1.7, "mean_absolute_difference_in_changes_between_members_as_percent_of_their_mean_size": 8.5}, "PBEsol against r²SCAN+rVV10": {"on_each_member's_sign": {"agree": 4, "disagree": 0}, "on_each_pair's_order": {"agree": 6, "disagree": 0}, "mean_difference": 0.875, "mean_absolute_difference_as_percent_of_the_mean_size": 4.5, "mean_absolute_difference_in_changes_between_members_as_percent_of_their_mean_size": 8.5}, "LDA against r²SCAN+rVV10": {"on_each_member's_sign": {"agree": 4, "disagree": 0}, "on_each_pair's_order": {"agree": 6, "disagree": 0}, "mean_difference": -0.175, "mean_absolute_difference_as_percent_of_the_mean_size": 1.1, "mean_absolute_difference_in_changes_between_members_as_percent_of_their_mean_size": 20.7}, "HSE06 against r²SCAN+rVV10": {"on_each_member's_sign": {"agree": 4, "disagree": 0}, "on_each_pair's_order": {"agree": 6, "disagree": 0}, "mean_difference": -0.55, "mean_absolute_difference_as_percent_of_the_mean_size": 2.8, "mean_absolute_difference_in_changes_between_members_as_percent_of_their_mean_size": 12.2}}}]}